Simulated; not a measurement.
{"material": "amorphous SiO₂/largely crystalline HfO₂ with an oxide layer of 50% Po and 50% Ti", "family": "dipole layers between amorphous silica and largely crystalline hafnia", "design": {"dopant": "Po", "codopant": "Ti", "share": 50}, "added_cations_1e14_per_cm2": {"Po": 3.63, "Ti": 3.63}, "method": "Learned potentials made this structure. NEP89 quenched the two films, and PET-MAD relaxed them, and then, with every mass set to 25 u, melted the middle of the stack at 5000 K, held it at 3200 K for 4.5 ps, cooled it to 1400 K in 9 ps and then to 100 K, and relaxed it. r²SCAN at 500 eV (PAW, Γ point, dipole correction) then relaxed it for up to 12 steps, towards 0.12 eV/Å. Atoms tagged 0 stayed where the potentials put them, and those tagged 2 moved as one body. The undoped stacks' and crystalline oxides' values were calculated beforehand in the DFT code, with the same PAW files. A threshold shift is the vacuum step of a blank, which is the same stack with a layer of HfO₂, less this stack's.", "check_against_measurements": "This method missed its check: for six elements, differences between mean shifts were 0.32 V off, where 0.25 was allowed and predicting no change gives 0.44. That supports a large change's direction, and not its size. The other quantities are unchecked. No measured shift was compared for Po. Measured with Ti alone, in other stacks: about +0.25 V for 1 nm of its oxide (Maeng et al., Applied Physics Letters 96, 082905, 2010).", "limits": "There is no silicon channel, gate metal or fixed charge, and the layer was put at the interface by hand. The potentials have no explicit long-range electrostatics. PET-MAD's energies favour large dipoles more than r²SCAN's do, so it probably exaggerates differences between layers. The slab's free faces can set its gap. The melt's height is fixed by an assumed volume for each oxide, which the added thickness mostly repeats.", "note": "This is one small glass. Its step scatters from glass to glass by 0.6 to 1.2 V, depending on the layer, so only the mean of many is a prediction. A state's shares are as the DFT code divides it among the atoms, and another division would give other shares.", "zero_of_the_shifts": "The blank only adds HfO₂ to HfO₂, which should shift nothing, yet its vacuum step lies 0.26 ± 0.05 V from that of the stack with no layer, for an unknown cause. So the zero of these shifts is unsure by about that much, and those from the blank were mostly more negative than the measured ones.", "threshold_shift_of_all_cells_V": {"mean": -0.823, "standard_error": 0.069, "cells": 125, "mean_from_the_stack_with_no_layer": -0.55}, "r2SCAN": {"vacuum_step_hafnia_less_silica_eV": -0.151, "slab_gap_eV": 2.682, "highest_filled_state_shares": {"O": 0.94, "Si": 0.0, "Hf": 0.05, "Ti": 0.0, "Po": 0.0}, "lowest_empty_state_shares": {"O": 0.27, "Si": 0.0, "Hf": 0.01, "Ti": 0.59, "Po": 0.13}, "threshold_shift_V": -1.342, "largest_force_left_eV_per_angstrom": 0.121, "dopants": {"Po": {"effective_coordination_number": 3.93, "oxygen_bond_angstrom": 2.089, "share_of_its_oxygens_on_Si": 0.12, "share_of_its_oxygens_on_Hf": 0.75}, "Ti": {"effective_coordination_number": 4.67, "oxygen_bond_angstrom": 1.889, "share_of_its_oxygens_on_Si": 0.31, "share_of_its_oxygens_on_Hf": 0.38}}, "Si_O_Si_bridges": 44, "oxygens_on_one_Si": 8, "O_O_bonds": 0}, "HSE06_on_that_structure": {"vacuum_step_hafnia_less_silica_eV": -0.168, "slab_gap_eV": 3.76}, "structure_from_the_learned_potentials": {"cell_angstrom": [10.5, 10.5, 29.0], "elements": "O Si Si O O Si Si O O Si O O Si O O O O O Si O O O O O O O O O Si O O Si O O O Si Si O O O Si O O O Si O O Si O O Si Si Si O Si O O O O Si O O Si Si Si O Si Si O O O O Hf Hf O Hf Hf O O O Hf Hf O O O O O O O O O O Hf O O O Hf Hf Hf O O O O O O Hf O Hf O O O O O O O O O Hf Hf Hf O O O Hf O O O Hf O O Hf Hf Hf O O Hf O O Hf O O Hf O Hf Ti Po O O Po O Po O O Ti O O O O O Po O O O O Ti O Ti O", "tags": "100010111110100100110000101010101110111100001000010111000110101000100110121112112212122212122221121221112221121211222221211111121211212222111122111111111111111111111111", "positions_angstrom": [[10.458, 0.021, 9.976], [2.773, 7.508, 6.005], [5.548, 6.995, 6.81], [3.584, 1.217, 7.75], [2.829, 1.183, 10.221], [3.217, 6.475, 8.516], [0.062, 4.928, 10.458], [3.193, 2.199, 12.658], [4.767, 10.03, 9.835], [5.08, 9.641, 11.433], [8.304, 2.542, 9.066], [2.497, 7.604, 7.605], [2.713, 0.933, 11.815], [8.548, 8.969, 5.848], [0.393, 4.509, 6.584], [2.899, 10.472, 16.324], [6.854, 7.806, 7.321], [10.115, 5.268, 8.947], [4.135, 0.968, 9.278], [0.108, 6.21, 11.472], [9.142, 8.653, 8.418], [6.147, 5.694, 6.048], [2.276, 0.732, 5.618], [8.913, 0.657, 7.385], [1.53, 4.286, 10.575], [10.33, 0.14, 5.24], [1.152, 0.79, 12.219], [8.212, 4.478, 7.291], [10.481, 10.375, 11.619], [4.796, 1.503, 5.468], [9.382, 3.994, 11.035], [2.027, 4.667, 6.538], [2.95, 6.52, 10.12], [8.981, 0.239, 12.101], [5.272, 2.074, 9.672], [0.05, 9.358, 8.838], [5.434, 3.685, 9.486], [3.68, 10.135, 12.191], [5.679, 8.218, 11.925], [3.117, 5.081, 12.504], [6.69, 4.342, 6.748], [7.545, 0.778, 5.124], [4.416, 7.71, 5.853], [2.776, 3.269, 6.128], [7.611, 0.688, 11.352], [5.593, 3.934, 7.891], [2.401, 5.958, 5.57], [9.656, 5.201, 7.4], [9.346, 6.672, 6.789], [7.567, 2.278, 11.583], [8.824, 0.057, 5.853], [2.939, 5.072, 10.904], [10.238, 7.752, 11.156], [0.366, 8.88, 12.153], [1.202, 10.078, 5.945], [2.55, 5.073, 8.026], [4.798, 6.534, 8.17], [8.632, 7.937, 11.394], [4.146, 4.292, 10.183], [6.364, 1.635, 5.881], [6.765, 4.298, 10.205], [6.475, 1.238, 7.463], [8.036, 3.33, 10.468], [3.366, 1.736, 6.235], [7.773, 1.135, 8.447], [0.888, 9.844, 7.536], [4.158, 7.404, 16.097], [8.456, 7.984, 7.113], [6.737, 3.186, 5.636], [6.381, 7.427, 19.659], [7.583, 0.229, 9.776], [1.851, 8.677, 5.352], [4.713, 3.27, 19.771], [4.586, 2.196, 23.45], [1.251, 1.953, 17.986], [8.024, 3.416, 19.721], [0.977, 8.597, 19.758], [2.835, 1.047, 23.874], [2.877, 7.364, 19.951], [7.948, 1.902, 17.831], [2.833, 10.113, 22.347], [6.338, 10.111, 22.345], [6.263, 0.13, 12.021], [4.586, 3.448, 21.868], [0.928, 7.443, 17.937], [6.338, 8.739, 23.815], [9.836, 8.738, 23.826], [8.097, 8.7, 21.863], [4.59, 1.958, 18.119], [2.834, 6.3, 23.875], [6.406, 2.064, 19.899], [4.586, 0.724, 22.059], [9.833, 4.858, 22.351], [8.085, 5.976, 22.055], [6.337, 1.046, 23.873], [6.409, 9.907, 20.185], [8.067, 8.473, 19.616], [4.585, 7.446, 23.447], [1.118, 8.718, 16.42], [1.078, 8.7, 21.863], [8.088, 3.45, 21.866], [9.853, 9.886, 20.057], [8.478, 7.425, 17.636], [4.272, 3.264, 14.8], [1.085, 0.727, 22.058], [2.832, 4.859, 22.353], [4.584, 5.973, 22.06], [1.024, 3.146, 19.81], [4.61, 5.902, 15.704], [6.337, 3.488, 23.821], [4.618, 9.944, 18.384], [8.088, 0.727, 22.055], [2.646, 7.73, 15.603], [10.333, 5.208, 16.331], [1.084, 3.449, 21.871], [2.831, 8.739, 23.815], [6.335, 6.298, 23.874], [8.088, 2.194, 23.449], [6.335, 4.86, 22.35], [8.443, 8.784, 16.154], [4.587, 8.698, 21.863], [6.336, 4.501, 20.316], [2.83, 4.588, 20.193], [6.282, 0.665, 18.464], [2.784, 3.885, 16.77], [9.774, 2.093, 19.691], [9.945, 10.074, 16.308], [8.087, 7.446, 23.446], [4.679, 4.721, 18.285], [9.831, 3.486, 23.825], [9.902, 0.867, 18.055], [2.937, 0.69, 18.541], [1.082, 7.447, 23.448], [2.844, 2.105, 19.998], [9.832, 6.294, 23.876], [9.836, 10.108, 22.349], [9.835, 1.043, 23.876], [1.083, 5.975, 22.06], [4.724, 8.45, 19.723], [9.821, 4.61, 20.265], [7.968, 9.866, 18.018], [9.704, 5.867, 18.402], [2.835, 3.489, 23.826], [1.085, 2.193, 23.453], [7.411, 7.913, 12.832], [2.884, 5.857, 18.507], [1.164, 9.94, 18.157], [4.22, 7.472, 17.741], [9.84, 5.641, 14.384], [10.071, 7.736, 15.397], [7.968, 2.484, 15.715], [1.338, 3.751, 14.608], [9.951, 2.354, 16.459], [4.73, 4.19, 16.371], [6.468, 3.705, 16.334], [2.735, 9.899, 20.19], [8.663, 3.982, 14.484], [7.968, 6.432, 13.676], [5.152, 8.542, 15.472], [4.568, 0.004, 15.152], [7.677, 8.98, 14.26], [9.781, 7.309, 19.904], [0.815, 4.492, 18.313], [6.131, 0.54, 16.268], [2.927, 3.657, 13.698], [0.531, 8.076, 9.751], [1.027, 3.592, 16.554], [8.221, 4.658, 18.235]]}, "structure_after_r2SCAN": {"cell_angstrom": [10.5, 10.5, 29.0], "elements": "O Si Si O O Si Si O O Si O O Si O O O O O Si O O O O O O O O O Si O O Si O O O Si Si O O O Si O O O Si O O Si O O Si Si Si O Si O O O O Si O O Si Si Si O Si Si O O O O Hf Hf O Hf Hf O O O Hf Hf O O O O O O O O O O Hf O O O Hf Hf Hf O O O O O O Hf O Hf O O O O O O O O O Hf Hf Hf O O O Hf O O O Hf O O Hf Hf Hf O O Hf O O Hf O O Hf O Hf Ti Po O O Po O Po O O Ti O O O O O Po O O O O Ti O Ti O", "tags": "100010111110100100110000101010101110111100001000010111000110101000100110121112112212122212122221121221112221121211222221211111121211212222111122111111111111111111111111", "positions_angstrom": [[10.421, 0.023, 9.954], [2.773, 7.508, 6.005], [5.548, 6.995, 6.81], [3.584, 1.217, 7.75], [2.79, 1.273, 10.214], [3.217, 6.475, 8.516], [0.079, 4.89, 10.432], [3.114, 2.18, 12.716], [4.688, 10.053, 9.743], [4.984, 9.637, 11.319], [8.314, 2.527, 9.08], [2.497, 7.604, 7.605], [2.641, 0.976, 11.801], [8.548, 8.969, 5.848], [0.393, 4.509, 6.584], [2.985, 10.749, 15.8], [6.854, 7.806, 7.321], [10.115, 5.268, 8.947], [4.093, 1.019, 9.277], [0.119, 6.208, 11.402], [9.142, 8.653, 8.418], [6.147, 5.694, 6.048], [2.276, 0.732, 5.618], [8.913, 0.657, 7.385], [1.547, 4.264, 10.554], [10.33, 0.14, 5.24], [1.084, 0.775, 12.192], [8.212, 4.478, 7.291], [10.414, 10.37, 11.595], [4.796, 1.503, 5.468], [9.396, 3.968, 11.024], [2.027, 4.667, 6.538], [2.939, 6.516, 10.118], [8.917, 0.246, 12.058], [5.256, 2.093, 9.676], [0.05, 9.358, 8.838], [5.437, 3.701, 9.49], [3.596, 10.134, 12.096], [5.579, 8.193, 11.694], [3.096, 5.089, 12.512], [6.69, 4.342, 6.748], [7.545, 0.778, 5.124], [4.416, 7.71, 5.853], [2.776, 3.269, 6.128], [7.537, 0.679, 11.326], [5.593, 3.934, 7.891], [2.401, 5.958, 5.57], [9.656, 5.201, 7.4], [9.346, 6.672, 6.789], [7.506, 2.268, 11.571], [8.824, 0.057, 5.853], [2.941, 5.071, 10.916], [10.214, 7.739, 11.06], [0.275, 8.862, 12.096], [1.202, 10.078, 5.945], [2.55, 5.073, 8.026], [4.798, 6.534, 8.17], [8.6, 7.873, 11.192], [4.166, 4.318, 10.198], [6.364, 1.635, 5.881], [6.784, 4.305, 10.188], [6.475, 1.238, 7.463], [8.031, 3.319, 10.478], [3.366, 1.736, 6.235], [7.773, 1.135, 8.447], [0.888, 9.844, 7.536], [4.255, 7.582, 15.553], [8.456, 7.984, 7.113], [6.737, 3.186, 5.636], [6.414, 7.556, 19.163], [7.538, 0.215, 9.754], [1.851, 8.677, 5.352], [4.791, 3.431, 19.225], [4.661, 2.392, 22.893], [1.346, 2.097, 17.442], [8.094, 3.528, 19.186], [1.072, 8.715, 19.227], [2.91, 1.243, 23.318], [2.911, 7.502, 19.367], [8.048, 1.983, 17.403], [2.908, 10.309, 21.79], [6.413, 10.308, 21.788], [6.16, 0.126, 11.949], [4.66, 3.645, 21.312], [1.002, 7.506, 17.416], [6.413, 8.935, 23.258], [9.911, 8.934, 23.27], [8.172, 8.897, 21.307], [4.669, 2.081, 17.583], [2.908, 6.496, 23.319], [6.458, 2.206, 19.389], [4.661, 0.92, 21.503], [9.908, 5.054, 21.794], [8.16, 6.173, 21.499], [6.412, 1.243, 23.316], [6.464, 10.041, 19.649], [8.093, 8.575, 19.122], [4.66, 7.642, 22.89], [1.136, 8.802, 15.892], [1.152, 8.896, 21.307], [8.163, 3.647, 21.31], [9.944, 10.088, 19.448], [8.527, 7.506, 17.192], [4.595, 3.138, 14.465], [1.16, 0.924, 21.501], [2.907, 5.056, 21.797], [4.659, 6.17, 21.504], [1.156, 3.316, 19.278], [4.763, 6.094, 15.113], [6.412, 3.684, 23.265], [4.686, 10.062, 17.819], [8.163, 0.923, 21.498], [2.702, 7.847, 15.13], [10.304, 5.268, 15.857], [1.159, 3.645, 21.314], [2.906, 8.936, 23.258], [6.41, 6.495, 23.317], [8.163, 2.39, 22.892], [6.41, 5.056, 21.794], [8.486, 8.872, 15.728], [4.662, 8.895, 21.307], [6.404, 4.663, 19.726], [2.907, 4.792, 19.622], [6.346, 0.788, 17.964], [2.807, 4.15, 15.751], [9.903, 2.272, 19.189], [9.968, 10.2, 15.859], [8.162, 7.642, 22.89], [4.644, 4.771, 17.652], [9.906, 3.682, 23.268], [9.992, 0.92, 17.666], [3.025, 0.83, 17.985], [1.157, 7.643, 22.891], [2.929, 2.267, 19.455], [9.907, 6.491, 23.319], [9.911, 10.304, 21.792], [9.91, 1.239, 23.319], [1.158, 6.171, 21.503], [4.763, 8.597, 19.187], [9.937, 4.794, 19.699], [7.986, 9.938, 17.522], [9.793, 5.987, 17.922], [2.91, 3.685, 23.269], [1.16, 2.389, 22.896], [7.311, 7.876, 12.581], [2.922, 6.026, 17.897], [1.275, 10.026, 17.612], [4.336, 7.587, 17.197], [9.75, 5.621, 13.946], [10.101, 7.84, 14.96], [8.016, 2.535, 15.278], [1.078, 3.698, 14.105], [9.972, 2.475, 15.989], [4.948, 4.37, 15.808], [6.686, 3.922, 15.881], [2.823, 10.052, 19.64], [8.672, 3.944, 13.917], [7.84, 6.435, 13.507], [5.154, 8.789, 14.928], [4.66, 0.294, 14.696], [7.673, 9.044, 13.849], [9.866, 7.486, 19.41], [1.016, 4.646, 17.748], [6.284, 0.696, 15.788], [2.922, 3.712, 13.766], [0.574, 8.075, 9.704], [0.965, 3.667, 16.011], [8.347, 4.742, 17.694]]}, "run_times": ["melt and quench of 2 cells with the learned potential PET-MAD, 64 runs (168 atoms): 2,137 to 4,847 s each on 4 vCPUs (AMD EPYC, Intel Xeon).", "r²SCAN relaxation, 127 runs (168 atoms): 443 to 2,405 s each on 16 vCPUs (AMD EPYC, Intel Xeon).", "HSE06 single point, 4 runs (168 atoms): 873 to 1,854 s each on 16 vCPUs (AMD EPYC, Intel Xeon)."]}